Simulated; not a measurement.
{"formula": "KBiCuCl6", "space_group": "C2", "property": "magnetic ground state among collinear orders", "method": {"name": "r²SCAN+U+rVV10 (U = 3 eV on Cu)", "program": "dft", "known_error": "It can choose the wrong order, or give one to a crystal that really has none, and on three antiferromagnets of divalent Cu in our tests, r²SCAN with a U made the strongest coupling 1.3 to 1.9 times the measured one. Its competing phases and elements may have used any of our builds. Put on one zero, their energies agreed within 0.13 meV per atom in nine of ten, but about one magnetic run in fifty ended in another state."}, "notes": ["The moments are spins alone, and a site's is that within a sphere whose radius is about 0.4 of its atom's shortest bond.", "A label such as Cl1 counts that element's sites, in the structure's order.", "The values with spin–orbit coupling rest on a further run, with no atom moved and the spins started along c. All the others leave it out.", "In our tests on five chlorides and bromides, the gap in r²SCAN with a U was up to 1.5 eV too narrow.", "Where Cu is beyond divalent, the gap and the moments can be false: r²SCAN with a U gave both to LaCuO₃, whose films are paramagnetic metals (Wang et al., arXiv:2504.07369, 2025)."], "caution": "Some of these results are doubtful; see the notes after them.", "values": {"magnetic_order": "ferromagnetic", "kind_of_order_is_decided_in_this_method": false, "net_moment_μB_per_formula_unit": 1.0, "magnetisation_T": 0.045, "site_moments_μB": {"Cu": 0.62, "Cl1": 0.08, "Cl2": 0.07}, "with_spin_orbit": {"sizes_of_spin_moments_μB": {"Cu": 0.62}, "net_spin_moment_μB_per_formula_unit": 1.0}, "without_it_on_the_same_k_points": {"sizes_of_spin_moments_μB": {"Cu": 0.62}, "net_spin_moment_μB_per_formula_unit": 1.0}, "list_of_orders": [{"order": "spins opposed in 2/3 of the Cu–Cu pairs at 6.62 Å and none at 6.94 Å", "energy_meV_per_magnetic_atom": -0.1}, {"order": "spins opposed in 1/3 of the Cu–Cu pairs at 6.62 Å and none at 6.94 Å", "energy_meV_per_magnetic_atom": -0.1}, {"order": "spins opposed in 1/3 of the Cu–Cu pairs at 6.62 Å and all at 6.94 Å", "energy_meV_per_magnetic_atom": -0.1}, {"order": "spins opposed in 2/3 of the Cu–Cu pairs at 6.62 Å and all at 6.94 Å", "energy_meV_per_magnetic_atom": -0.1}, {"order": "spins opposed in all of the Cu–Cu pairs at 6.62 Å and none at 6.94 Å", "energy_meV_per_magnetic_atom": -0.1}, {"order": "parallel spins", "energy_meV_per_magnetic_atom": 0}]}, "structure": {"cell": {"a": 6.944, "b": 11.274, "c": 6.614, "beta": 94.25}, "sites": [["K", "2a", 0, 0, 0], ["Bi", "2b", 0, 0.6631, 0.5], ["Cu", "2b", 0, 0.3197, 0.5], ["Cl", "4c", 0.1281, 0.4622, 0.7203], ["Cl", "4c", 0.1653, 0.1755, 0.6955], ["Cl", "4c", 0.1914, 0.8056, 0.7545]], "relaxed_in": "r²SCAN+U+rVV10 (U = 3 eV on Cu)", "starting_structure": "a calculated one from the Alexandria database"}, "ground_state": {"method": "r²SCAN+U+rVV10", "program": "dft", "energy_above_hull_meV_per_atom": 49}, "notes_on_the_results": {"notes": ["By their coarse meshes of k-points, the list's energies can be several meV off.", "The lowest orders that were compared lie within 1 meV per magnetic atom of each other, so in this method the crystal would order only below about 10 K, if at all, unless other pairs of spins couple more strongly.", "The magnetic order is undecided, since the lowest states are too close to rank with confidence. One of them has opposed spins and no net moment, and the values are for another.", "No state is clearly lower than this one, of those found from seven collinear starts. The list's distances and energies, per Cu, are from rougher runs with fewer k-points, on the structure relaxed from parallel spins. With the full k-points, and relaxed only where that promised a gain, the best other state lies 0.1 meV per Cu lower. That is so slight that parallel spins are shown by convention. The gap depends on the order: in r²SCAN+U+rVV10 and on the same k-points, another state, with opposed spins and no net moment, has a gap that is 0.08 eV wider. The list leaves out the state without moments, which lies at +511.", "The electrons with a U may settle in several states, and this is the lowest that a search found in this cell."]}}